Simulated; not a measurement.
{"film": "amorphous In–Ga–Sn–Zn oxide (In:Ga:Sn:Zn = 2:1:1:2)", "defect": "an oxygen vacancy", "series": "Oxygen vacancies in amorphous In–Ga–Sn–Zn oxide (In:Ga:Sn:Zn = 2:1:1:2), from site to site", "method": "Plane-wave PAW DFT in our DFT code, at the one k-point (¼, ¼, ¼) and at the film's own fixed lattice. r²SCAN found the structures, with the middle of a smooth cutoff at 330 eV in the searches and then at 540 eV. HSE06, DD-PBE0 and HISS are single points at those structures, at 510 eV. DD-PBE0 has 1/ε∞ = 0.259 of exact exchange, by the film's calculated ε∞, and HISS is a double range-separated hybrid. An even number of electrons was relaxed without spin, and then tested for a lower magnetic state in r²SCAN, but in the hybrids only at saddles with a narrow gap. \"HSE06, relaxed\" is no single point, but has each structure converged again in HSE06. At each charge DFT relaxed starting structures about the site, and for a full shell that stayed there a learned potential proposed more. The lowest form at the site was taken, which needn't be the lowest in the cell. Where hops were searched, it then settled, step by step, into any lower minimum that it reaches with its electrons kept, either over less than 0.2 eV or, if that minimum is no hop away, by a way no higher than its lowest hop. Values are for the settled form unless they say otherwise. A vacancy lies at that O site of the perfect film which is left over when all O are matched to those by the least movement, so it can move while trapped electrons stay on some of the same metals. An ionised one often settles at another site, and its main level then includes that move. Annealing, which wasn't done, would let an ionised one find lower sites and the glass close up further about it, and so raise its levels. Where no other start held two electrons, some moved metals or an O by 1 to 3 Å to make room for them, and how fast such a form arises is unknown. A formation energy has the Fermi level at the conduction edge, counts O from ½O₂ and H from ½H₂ at rest, and has Kumagai and Oba's correction for a charge's images. A level (q/q′) is the Fermi level at which those charges tie. Levels are counted from the same method's conduction edge in the perfect cell, with its atoms at rest, so a negative one is in the gap and a positive one in the band. That edge is at Γ, from a 2×2×2 mesh. Electrons that spread over more than a quarter of the atoms are the band's, and give no value. Atoms' shares and charges, lengths and harmonic wavenumbers are r²SCAN's. A free energy adds the ideal gas and three modes for each atom that comes or goes, and no other change in the film's vibrations or edges. To see whether the glass itself had relaxed, each full shell's form was undone, with any missing O put back in the best of up to 25 holes. A form one hop away wasn't, and may include such a gain. It's the end of one of the lowest few hops, and others may end lower. A metal counts as bonded to O and to H within 2.65 and 2.45 Å for In, 2.35 and 2.2 Å for Ga, 2.6 and 2.35 Å for Sn and 2.5 and 2.25 Å for Zn. A bond to O is broken or made if it passes that by 0.15 Å on both sides. Coordinates are in Å from the O, the vacant site, the H or the middle of two H.", "film's_making": "The film is modelled by 6 cubic and periodic cells of 145 atoms, with no surface and no hydrogen of their own. They're fully oxidised (In at +3, Ga at +3, Sn at +4, Zn at +2), so no cation dopes them, and they have no carriers. A learned potential cooled each from a melt, at 30 K/ps from 1,900 to 700 K, at no pressure. Its cations began mixed at random, and cells so small can't show whether they would separate. 1 more of this film's cells was dropped for beginning to crystallise. r²SCAN relaxed the cells to zero pressure, though a cube keeps a shear stress, mostly of 1 to 2 GPa, and aged them: it put a vacancy (neutral, and +2) or a proton at each O, or a hydride beside each metal atom, relaxed, undid that and relaxed again, and kept forms that were over 0.04 eV lower with no O–O or metal–metal bond. A wider search can still find lower ones. A sputtered or ALD film isn't made so, and its structure may differ.", "known_errors": "A random sample of defects was repeated, across some tens of amorphous oxides of In or Sn with various other cations. At the same structures, 34 r²SCAN levels differed in VASP by 0.03 eV, and 70 formation energies by 0.05 (root mean squares; 2 and 4% of the gap). From each method's conduction edge, 136 levels lay on average 0.53 eV higher in r²SCAN than in the RPA with G₀W₀'s edge, and 0.38 higher in HSE06 (20 and 14% of G₀W₀'s gap). DD-PBE0's and HISS's differed from the RPA's by 2 and 4% of it (root mean squares), though their gaps are 19 and 23% wider. None of those was a one-electron level, or that of a hydroxyl's own search. The following tests are of the same methods in amorphous In–Ga–Zn oxides, and not in this film. At 34 sites r²SCAN's search was repeated with twice the effort and another seed. Of their 60 forms, 49 kept their energy within 0.05 eV. Seven came out lower, by up to 0.4 eV (about 30% of r²SCAN's gap), and four higher, by up to 0.75. Forms in five compositions were relaxed again in cells eight times as large, in r²SCAN at the lower cutoff and with no new search. Some bare vacancies then gave their electrons to the band, and fell by 0.4 to 1.5 eV (30% of r²SCAN's gap or more), so the small cell can hold forms that a film wouldn't. They were all three neutral ones whose filled level lay within 0.3 eV of the conduction edge, three of 13 from there to 0.7, and seven of nine at +1 within 0.6, but none of 13 deeper forms. With electrons kept at the defect, 39 levels moved by 0.05 eV (root mean square; 4% of that gap), and 81 formation energies by 0.06, but 20 others, in which more than five atoms move over 0.5 Å, by 0.18 (15%). Where the ionised vacancy barely stays at its site, how far it settles depends on the search. ", "lab_check": "Nothing that this method gives for defects in this film has been checked against measurements. Against six measured amorphous oxides with Sn or Mg, HSE06's gaps were on average 31% too narrow, and HISS's and DD-PBE0's 12 and 15% off (root mean squares). What follows is of the same method in oxides of In, Ga and Zn alone. We found no measured thermodynamic level or formation energy of this defect in an amorphous film, so those and their trends with composition are unchecked. In crystalline ZnO, each method makes the vacancy deep, with no stable +1 charge, as is observed. Its filled level's depth there was 32% (1.0 eV) less than its absorption peak's energy in HSE06, which misses our bar of 0.8 eV, and 9 to 11% less in DD-PBE0 and HISS. With no bar set, 53 neutral vacancies' filled levels in amorphous InGaZnO₄ were compared with the mean optical depths of states in two sorts of transistor, which were put down to vacancies only by comparison with DFT. On average HSE06's were 17 and 31% too shallow, DD-PBE0's 36 and 13% too deep, and HISS's within 15%. HSE06's gap of amorphous InGaZnO₄ is 21% under measured ones, and DD-PBE0's and HISS's are 8 to 9% over.", "cell": {"atoms": "In20 Ga10 Sn10 Zn20 O85", "side_Å": 12.21, "film's_density_g/cm³": 6.36}, "site": "cell 6, site 66 (GaSn2Zn), an O that was chosen at random, apart from its cell's others", "that_O_in_the_perfect_film": {"its_metals_(and_how_many_O_each_has)": "Ga at 1.90 Å (4 O), Zn at 1.99 Å (4 O), Sn at 2.12 Å (6 O), Sn at 2.58 Å (6 O)", "Bader_charge_e": -1.31, "electron's_potential_energy_over_the_mean_at_O_eV": -0.39, "atoms_within_3.5_Å_xyz": "O 0.00 0.00 0.00; Ga 0.76 -1.15 1.30; Zn -0.12 1.79 0.86; Sn -1.84 -0.63 -0.85; Sn 0.68 0.40 -2.45; O 0.10 -1.67 -2.11; O -1.29 0.82 -2.23; O -0.57 -1.43 2.57; O 1.22 -2.71 0.42; O -1.86 -2.38 0.18; O -2.98 0.11 0.67; O 2.50 -0.67 1.66; O 2.45 -0.33 -1.86; O 0.30 1.34 2.78; O -1.67 2.62 0.10; O 1.64 2.67 0.65; Sn 2.02 -2.30 -1.39; Zn -2.49 -1.35 1.89"}, "cell's_gap_eV": {"r²SCAN": 0.88, "HSE06": 1.97, "DD-PBE0": 2.75, "HISS": 2.88, "HSE06, relaxed": 2.05}, "calculated_static_permittivity_in_the_correction": 14.9, "charges": [{"charge": "+2", "starting_structures": "30, of which 2 went to another place or bonding", "film's_change": {"furthest_move": "O by 1.27 Å", "move_over_0.5_Å": "4 O, 1 Ga, 2 In and 1 Zn", "bonds_broken": "4 In–O and 2 Zn–O", "bonds_made": "1 In–O, 1 Ga–O and 1 Zn–O"}, "atoms_within_3.5_Å_xyz": "Zn -0.45 1.46 0.98; O -1.73 -0.05 0.75; Sn -1.67 -0.93 -1.03; O 0.18 -1.37 -1.77; O 1.39 1.97 0.39; O -1.15 0.85 -2.02; Sn 0.78 0.51 -2.49; O 2.51 -0.24 -1.79; O 2.62 -0.85 1.43; Ga 1.29 -1.98 2.02; O 0.23 1.24 2.86; O 1.15 -2.90 0.45; O -1.80 2.64 0.20; Sn 2.07 -2.16 -1.17; Zn -2.09 -1.66 1.80; O -1.87 -2.64 0.05; O -0.32 -1.67 2.83; In 2.32 1.18 2.13", "formation_energy_eV": {"r²SCAN": 2.59, "HSE06": 2.55, "DD-PBE0": 3.23, "HISS": 3.26, "HSE06, relaxed": 2.65}, "of_which_the_images'_correction_in_r²SCAN_eV": 0.18}, {"charge": "+1", "starting_structures": "6, of which 6 gave electrons to the conduction band", "no_form": "r²SCAN found none here, and the hybrids weren't tried."}, {"charge": "0", "starting_structures": "34, of which 9 gave electrons to the conduction band", "trapped_electrons": {"of_the_highest_filled_level": "Sn with 4 O has 23% (and gains 0.90 e), Zn with 3 O has 10% (and gains 0.19 e)", "closest_of_those_metals": "Sn–Zn at 2.94 Å, against 3.42 in the perfect film"}, "film's_change": {"furthest_move": "Ga by 1.19 Å", "move_over_0.5_Å": "2 Ga, 5 O, 1 In and 1 Zn", "bonds_broken": "5 In–O, 1 Ga–O, 1 Sn–O and 1 Zn–O", "bonds_made": "2 In–O, 2 Ga–O and 1 Sn–O"}, "atoms_within_3.5_Å_xyz": "Zn -0.26 1.35 0.85; Sn -1.53 -0.66 -0.87; O 0.19 -1.37 -1.92; O 1.54 2.04 0.41; Sn 0.81 0.52 -2.61; O -1.20 0.87 -2.43; O -1.68 2.46 0.16; O 1.10 -2.76 0.42; O 0.24 1.23 2.77; O 2.52 -0.20 -1.83; Ga 1.34 -1.95 2.04; O -2.01 -2.44 0.25; Sn 2.03 -2.13 -1.26; O 2.69 -0.83 1.52; O -0.16 -1.66 2.95; In 2.43 1.22 2.14", "trapped_electrons'_Kohn–Sham_level_eV": {"r²SCAN": -0.53, "HSE06": -1.16, "DD-PBE0": -1.89, "HISS": -1.71, "HSE06, relaxed": -1.21}, "formation_energy_eV": {"r²SCAN": 3.86, "HSE06": 3.58, "DD-PBE0": 3.61, "HISS": 3.91, "HSE06, relaxed": 3.59}}], "level_(+2/0)_from_the_conduction_edge_eV": {"r²SCAN": 0.63, "HSE06": 0.52, "DD-PBE0": 0.19, "HISS": 0.32, "HSE06, relaxed": 0.47}, "stable_charge_at_the_conduction_edge,_before_any_hop": {"r²SCAN": "+2", "HSE06": "+2", "DD-PBE0": "+2", "HISS": "+2", "HSE06, relaxed": "+2"}, "those_methods_agree_on_it": true, "notes": ["At charge 0, the film doesn't go back once the defect is undone, but in r²SCAN stays 0.30 eV over where it began."], "note_on_the_runs": "A run of rough relaxations has up to four, with the time of all and the steps of the longest.", "run_times": ["rough r²SCAN relaxations of a search, in our DFT code, 45 runs (144 to 145 atoms): 55 to 4,078 s each on 4 vCPUs (AMD EPYC, Intel Xeon).", "relaxations with a learned potential, and not DFT, 2 runs (144 atoms): 5 to 6 s each on one shared H100.", "r²SCAN relaxation and single point, in our DFT code, 4 runs (144 to 145 atoms): 129 to 446 s each on 8 vCPUs (AMD EPYC, Intel Xeon).", "single points in HSE06, DD-PBE0, HISS, with the search for lower states, in our DFT code, 3 runs (144 to 145 atoms): 43 to 100 s each on one H100.", "HSE06 relaxation and single point, in our DFT code, 3 runs (144 to 145 atoms): 23 to 27 s each on one H100.", "the molecule O₂ in each method, in our DFT code (2 atoms): 82 s on one H200.", "r²SCAN force constants by finite differences, in our DFT code (145 atoms): 631 s on 8 vCPUs (Intel Xeon).", "single points in r²SCAN, HSE06, DD-PBE0, HISS, with the search for lower states, in our DFT code (145 atoms): 96 s on one H100.", "single points in HSE06, with the search for lower states, in our DFT code (145 atoms): 41 s on one H100."]}